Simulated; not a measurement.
{"formula": "Nb3C2As", "space_group": "P6_3/mmc", "property": "relaxed structure and formation energy", "method": {"name": "r²SCAN", "program": "dft", "known_error": "On alloys and other crystals with few anions or none in our tests, it missed measured formation enthalpies by 0.05 eV per atom and volumes by 1.5% on average. Its competing phases and elements may have used any of our builds. Put on one zero, their energies agreed within 0.13 meV per atom in nine of ten, but about one magnetic run in fifty ended in another state."}, "notes": ["A learned potential took the relaxation's first steps, and DFT finished it. No distortion of lower symmetry was looked for, except any that an order of spins or orbitals brings, so the crystal may be unstable against one.", "The hull is built from a list of measured and predicted phases of these elements, in the same method. Most of those were relaxed by a learned potential and then loosely by DFT, which in a few left the potential's cell as it was.", "In our tests the cohesive energies of 22 transition metals missed by 0.4 eV per atom on average, and a compound carries its elements' errors in proportion.", "The states at the Fermi level are averaged over about 0.1 eV.", "A label such as Nb1 counts that element's sites, in the structure's order.", "Our list of phases has no other structure of this formula, so none was compared."], "structure": {"cell": {"a": 3.257, "c": 17.36}, "sites": [["Nb", "2a", 0, 0, 0], ["Nb", "4f", "1/3", "2/3", 0.1397], ["C", "4f", "1/3", "2/3", 0.5748], ["As", "2b", 0, 0, 0.25]], "relaxed_in": "r²SCAN", "before_relaxation": {"source": "a calculated one from the Open Quantum Materials Database", "space_group": "P6_3/mmc", "cell": {"a": 3.247, "c": 17.694}, "sites": [["Nb", "2a", 0, 0, 0], ["Nb", "4f", "1/3", "2/3", 0.1398], ["C", "4f", "1/3", "2/3", 0.5741], ["As", "2b", 0, 0, 0.25]]}}, "values": {"formation_energy_eV_per_atom": -0.654, "energy_above_hull_meV_per_atom": 62, "cohesive_energy_eV_per_atom": 6.89, "band_gap_eV": 0.0, "states_at_fermi_level_per_eV_per_atom": 0.63, "unenhanced_sommerfeld_coefficient_mJ_per_K2_per_mol_of_atoms": 1.48, "density_g_per_cm3": 7.86, "volume_Å3_per_atom": 13.29, "magnetic_order": "none", "dimensions_of_bonding": 3, "is_polar": false, "nearest_neighbours_Å": {"Nb–C": 2.19, "Nb–As": 2.68}, "neighbours": {"Nb1": "6 C at 2.29 Å and 12 Nb (6 at 3.07 and 6 at 3.26 Å) [NbC₆ octahedron]", "Nb2": "3 C at 2.19 Å, 3 As at 2.68 Å and 9 Nb (3 at 3.07 and 6 at 3.26 Å) [NbC₃As₃ octahedron, angles 75 to 96°]", "C": "6 Nb (3 at 2.19 and 3 at 2.29 Å)", "As": "6 Nb at 2.68 Å"}, "lowest_mixture_of_other_formulas": [{"formula": "Nb2CAs", "space_group": "P6_3/mmc", "share_of_atoms": 0.667, "formation_energy_eV_per_atom": -0.753, "structure_is_from": "the Materials Project"}, {"formula": "Nb6C5", "space_group": "C2/m", "share_of_atoms": 0.306, "formation_energy_eV_per_atom": -0.699, "structure_is_from": "the Materials Project"}, {"formula": "C", "share_of_atoms": 0.028}], "energy_above_that_mixture_meV_per_atom": 62}, "notes_on_the_results": {"notes": ["Through its 6 C, Nb1 shares edges with 12 Nb, and corners with 6 Nb (Nb–C–Nb 176°). Through its 3 C and 3 As, Nb2 shares a face with 1 Nb, edges with 9 Nb, and corners with 9 Nb (Nb–C/As–Nb 139 to 176°).", "The formation energy is relative to bcc Nb, graphite and black As (not its usual form).", "No lower state came from starting with parallel or opposed spins."]}, "run_times": {"relaxation_and_ground_state": ["The learned potential PET-MAD, first guess at the structure, which DFT may not use (12 atoms): 10 s on 4 vCPUs (AMD EPYC).", "r²SCAN single point, 10 runs (12 atoms): from 7 s (242 k-points, light settings) to 26 s (242 k-points, spin-polarised, light settings) on 4 vCPUs (Intel Xeon), summing to 2.3 min.", "r²SCAN single point, 2 runs (24 atoms, 144 k-points, spin-polarised, light settings): 12 to 34 s each on 16 vCPUs.", "r²SCAN relaxation, 2 runs (12 atoms): 6 s (363 k-points, 7 steps) and 9 s (675 k-points, 6 steps) on 16 vCPUs (AMD EPYC).", "r²SCAN single point with band energies (12 atoms, 432 k-points, bands at 138 k-points): 11 s on 16 vCPUs (Intel Xeon).", "Together these used 29 vCPU-minutes."]}}